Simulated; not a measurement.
{"formula": "SrPd3Si", "space_group": "P4/nmm", "property": "relaxed structure and formation energy", "method": {"name": "r²SCAN", "program": "dft", "known_error": "On alloys and other crystals with few anions or none in our tests, it missed measured formation enthalpies by 0.05 eV per atom and volumes by 1.5% on average. Its competing phases and elements may have used any of our builds. Put on one zero, their energies agreed within 0.13 meV per atom in nine of ten, but about one magnetic run in fifty ended in another state."}, "notes": ["A learned potential took the relaxation's first steps, and DFT finished it. No distortion of lower symmetry was looked for, except any that an order of spins or orbitals brings, so the crystal may be unstable against one.", "The hull is built from a list of measured and predicted phases of these elements, in the same method. Most of those were relaxed by a learned potential and then loosely by DFT, which in a few left the potential's cell as it was.", "In our tests the cohesive energies of 22 transition metals missed by 0.4 eV per atom on average, and a compound carries its elements' errors in proportion.", "The states at the Fermi level are averaged over about 0.1 eV.", "A label such as Pd1 counts that element's sites, in the structure's order.", "The formation energy is relative to fcc Sr (ferromagnetic in r²SCAN, unlike the real metal; the moments lower that metal by about 8 meV per Sr atom), fcc Pd (ferromagnetic in r²SCAN, unlike the real metal; the moments lower that metal by about 10 meV per Pd atom) and diamond Si."], "structure": {"origin_choice": 2, "cell": {"a": 5.983, "c": 5.283}, "sites": [["Sr", "2a", 0.75, 0.25, 0], ["Pd", "2c", 0.25, 0.25, 0.1578], ["Pd", "4e", 0, 0, 0.5], ["Si", "2c", 0.25, 0.25, 0.7213]], "relaxed_in": "r²SCAN", "before_relaxation": {"source": "a calculated one, made by putting other elements into a structure from the Materials Project or the Crystallography Open Database and relaxing it with the learned potential PET-OMat", "space_group": "P4/nmm", "origin_choice": 2, "cell": {"a": 6.107, "c": 5.218}, "sites": [["Sr", "2a", 0.75, 0.25, 0], ["Pd", "2c", 0.25, 0.25, 0.1571], ["Pd", "4e", 0, 0, 0.5], ["Si", "2c", 0.25, 0.25, 0.7134]]}}, "values": {"formation_energy_eV_per_atom": -0.725, "energy_above_hull_meV_per_atom": 50, "cohesive_energy_eV_per_atom": 4.48, "band_gap_eV": 0.0, "states_at_fermi_level_per_eV_per_atom": 0.33, "unenhanced_sommerfeld_coefficient_mJ_per_K2_per_mol_of_atoms": 0.77, "density_g_per_cm3": 7.64, "volume_Å3_per_atom": 18.91, "magnetic_order": "none", "dimensions_of_bonding": 3, "is_polar": false, "nearest_neighbours_Å": {"Pd–Si": 2.31, "Sr–Pd": 3.11}, "neighbours": {"Sr": "12 Pd (4 at 3.11 and 8 at 3.38 Å) and 4 Si at 3.33 Å", "Pd1": "1 Si at 2.31 Å, 4 Pd at 2.78 Å and 4 Sr at 3.11 Å [1 more Si at 2.98 Å]", "Pd2": "2 Si at 2.42 Å (180° apart), 6 Pd (2 at 2.78 and 4 at 2.99 Å) and 4 Sr at 3.38 Å", "Si": "5 Pd (1 at 2.31 and 4 at 2.42 Å) and 4 Sr at 3.33 Å [1 more Pd at 2.98 Å]"}, "lowest_mixture_of_other_formulas": [{"formula": "Sr3Pd7Si2", "space_group": "R-3m", "share_of_atoms": 0.6, "formation_energy_eV_per_atom": -0.747, "structure_is_by_analogy": true}, {"formula": "SrPd5Si2", "space_group": "Immm", "share_of_atoms": 0.4, "formation_energy_eV_per_atom": -0.738, "structure_is_from": "Alexandria"}], "energy_above_that_mixture_meV_per_atom": 19}, "notes_on_the_results": {"notes": ["The crystal lies 50 meV per atom above another structure of this formula, one built by analogy with a form of SrPd₃P, in space group P4mm. That structure has a formation energy of −0.775 eV per atom and 18.9 Å³ per atom, and is listed with 40 atoms in its primitive cell. On its own mesh of k-points, that structure's gap is zero in r²SCAN.", "No lower state came from starting with parallel spins."]}, "run_times": {"relaxation_and_ground_state": ["The learned potential PET-MAD, first guess at the structure, which DFT may not use (10 atoms): 20 s on 4 vCPUs (AMD EPYC).", "r²SCAN single point, 5 runs (10 atoms): from 9 s (180 k-points, light settings) to 18 s (490 k-points) on 4 vCPUs (AMD EPYC), summing to 67 s.", "r²SCAN relaxation (10 atoms, 180 k-points, 7 steps): 21 s on 4 vCPUs (AMD EPYC).", "r²SCAN single point with band energies (10 atoms, 250 k-points, bands at 138 k-points): 11 s on 16 vCPUs (AMD EPYC).", "Together these used 10 vCPU-minutes."]}}